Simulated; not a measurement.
{"material": "amorphous Al₅₃B₃₉P₈ oxide", "family": "silicate glasses and oxynitrides", "design": {"base": "Al", "second": "P", "second_percent": 8, "third": "B", "third_percent": 39, "fourth": null, "fourth_percent": 0, "nitrogen": 0}, "nominal_atomic_percent": {"Al": 20.54, "B": 15.12, "O": 61.24, "P": 3.1}, "method": "One cell of this glass, which learned potentials quenched from the melt and DFT then relaxed. One cell's values scatter about the glass's. Springs kept the hot anions from pairing. So fast a quench leaves more disorder than a real glass has, and the composition may really crystallise or unmix. VASP then calculated the cells in r²SCAN+rVV10 at one k-point, without spin. A cell counts as relaxed if no force is over 0.15 eV/Å. A learned potential proposes how the ions follow a strain or a field, and directions in which it slides are pinned. That can leave one cell's modulus a fifth too high. The moduli are Voigt's averages, an upper bound. Neighbours are counted within 1.32 times the cation's usual distance to its three nearest anions, and their means are over the cations. The mean bond length averages each kind of bond's median. The formation energy is from the elements' crystals and molecules, whose runs had their own cutoff and k-meshes, with no correction. The electrons' responses are plain r²SCAN's. The spectrum is of independent electrons on a finer mesh, with the empty bands raised by HSE06's shift. Tauc's line is fitted where α is 30,000 to 200,000 per cm, and no gap is given where it ends well below the cells' lowest transitions. The index is at 633 nm, from ε∞ in a finite field, with that spectrum's dispersion.", "check_against_measurements": {"summary": "Against measurements on dense films and bulk glasses of oxides and oxynitrides, this method's mean error, and its root-mean-square error in a change, were: density 1% low and 5% (45 cases); Young's modulus 18% low and 21% (29 cases); index 1% high and 3% (34 cases); dielectric constant κ 3% low and 37% (76 cases); Tauc gap 13% low and 23% (31 cases, and 1 with no value). Over amorphous materials of all sorts, they were 1% high and 2% for 50 bond lengths, and 1% high and 13% for 53 coordination numbers. No formation energy or thermal conductivity was compared.", "properties": {"density": {"bar": "met", "least_change_taken_as_resolved": "12%"}, "Young's modulus": {"bar": "missed, with an error in a change of 21% (23% among films), against a bar of 11% and 64% for predicting no change", "least_change_taken_as_resolved": "26%"}, "refractive index": {"bar": "missed, with an error in a change of 4.1% among films, against a bar of 3.5% and 19% for predicting no change", "least_change_taken_as_resolved": "7%"}, "dielectric constant κ": {"bar": "missed, with an error in a change of 37% (45% among films), against a bar of 15% and 90% for predicting no change", "least_change_taken_as_resolved": "57%"}, "Tauc gap": {"bar": "missed, with an error in a change of 23%, against a bar of 9% and 39% for predicting no change", "least_change_taken_as_resolved": "26%"}, "mean bond length": {"bar": "missed, with an error in a change of 2.7% among films, against a bar of 2% and 22% for predicting no change", "least_change_taken_as_resolved": "4%"}, "mean coordination number": {"bar": "missed, with an error in a change of 13% (15% among films), against a bar of 10% and 69% for predicting no change", "least_change_taken_as_resolved": "17%"}}}, "atoms_in_the_cell": {"Al": 20, "B": 15, "O": 60, "P": 3}, "density_g_per_cm3": 2.577, "youngs_modulus_gpa": 86.556, "mean_coordination": 3.947, "mean_bond_length_angstrom": 1.662, "formation_energy_ev_per_atom": -2.868, "static_dielectric_constant": 5.789, "refractive_index": 1.568, "tauc_gap_ev": 6.934, "bulk_modulus_gpa": 67.423, "shear_modulus_gpa": 33.652, "electronic_dielectric_constant": 2.429, "hse06_gap_between_levels_at_gamma_ev": 5.895, "failures": [], "structure_from_the_learned_potential": {"cubic_cell_side_angstrom": 10.407, "positions_angstrom": {"Al": [[9.255, 5.745, 1.144], [7.19, 1.266, 2.353], [8.821, 0.291, 9.891], [8.039, 8.61, 8.369], [7.903, 2.434, 4.766], [3.831, 6.712, 3.168], [2.53, 2.624, 9.436], [4.856, 4.363, 9.094], [9.485, 7.911, 5.682], [6.806, 6.283, 9.096], [4.807, 2.089, 4.299], [7.49, 3.458, 7.861], [3.937, 2.158, 1.222], [5.08, 9.245, 9.283], [8.509, 0.504, 6.786], [6.483, 5.143, 3.644], [2.075, 1.456, 3.813], [1.736, 8.272, 9.176], [7.998, 7.961, 2.726], [9.029, 5.214, 4.371]], "B": [[3.367, 0.123, 5.642], [0.867, 2.076, 1.514], [4.598, 4.924, 5.055], [5.334, 8.468, 1.559], [8.518, 10.014, 4.006], [8.778, 5.786, 7.337], [3.785, 5.901, 7.16], [6.805, 2.032, 0.151], [0.968, 3.871, 5.012], [3.29, 4.954, 0.999], [3.538, 8.393, 7.231], [6.479, 5.365, 0.844], [4.529, 1.432, 8.937], [9.934, 8.275, 0.48], [9.318, 3.213, 2.22]], "O": [[8.987, 8.918, 10.061], [6.568, 7.917, 1.776], [5.159, 9.387, 0.57], [7.552, 4.188, 4.677], [8.585, 0.595, 4.929], [5.857, 2.011, 1.184], [7.799, 6.406, 3.57], [6.305, 4.722, 1.976], [6.437, 1.662, 3.907], [7.716, 5.71, 0.275], [6.892, 2.777, 9.466], [10.196, 0.97, 7.069], [0.891, 1.243, 2.568], [7.914, 0.055, 8.444], [5.523, 5.68, 10.303], [3.75, 1.272, 10.094], [3.586, 5.248, 2.242], [1.019, 9.525, 8.18], [10.399, 6.374, 3.922], [5.053, 6.08, 4.363], [8.957, 8.708, 4.174], [1.485, 5.16, 5.478], [10.034, 3.781, 4.873], [5.236, 0.407, 8.483], [1.942, 1.487, 8.195], [8.926, 6.239, 6.038], [6.336, 4.823, 8.101], [4.303, 2.741, 8.459], [2.271, 0.092, 4.857], [3.681, 1.799, 2.929], [4.273, 8.094, 2.307], [2.404, 7.045, 4.069], [3.61, 7.171, 6.663], [0.833, 8.348, 0.272], [4.029, 4.896, 6.25], [7.892, 10.061, 2.783], [1.989, 2.377, 0.795], [3.477, 8.512, 8.683], [1.318, 6.623, 8.655], [7.703, 2.184, 6.609], [4.278, 1.121, 5.595], [6.363, 8.055, 8.79], [10.125, 2.791, 1.211], [2.35, 5.73, 0.331], [3.799, 5.598, 8.446], [0.811, 7.624, 5.864], [8.663, 9.002, 6.748], [9.248, 4.57, 2.443], [10.368, 5.399, 10.299], [10.393, 0.922, 9.575], [8.386, 6.772, 8.275], [8.884, 4.506, 7.692], [1.869, 2.949, 4.694], [7.833, 1.177, 0.597], [5.001, 3.826, 4.393], [3.841, 3.836, 0.312], [3.62, 9.502, 6.535], [8.521, 2.372, 2.933], [9.372, 7.514, 1.529], [1.597, 4.084, 8.956]], "P": [[1.311, 5.42, 9.601], [0.706, 0.623, 8.221], [1.213, 6.547, 4.834]]}}, "structure_relaxed_by_dft": {"cubic_cell_side_angstrom": 10.417, "positions_angstrom": {"Al": [[9.269, 5.76, 1.153], [7.205, 1.267, 2.357], [8.822, 0.288, 9.904], [8.05, 8.619, 8.38], [7.918, 2.441, 4.771], [3.828, 6.713, 3.172], [2.542, 2.644, 9.445], [4.868, 4.366, 9.093], [9.495, 7.915, 5.693], [6.82, 6.29, 9.104], [4.814, 2.088, 4.296], [7.493, 3.456, 7.867], [3.938, 2.158, 1.223], [5.081, 9.249, 9.277], [8.526, 0.506, 6.797], [6.481, 5.149, 3.652], [2.071, 1.455, 3.814], [1.73, 8.286, 9.18], [8.011, 7.971, 2.732], [9.028, 5.226, 4.377]], "B": [[3.355, 0.118, 5.644], [0.871, 2.088, 1.506], [4.592, 4.916, 5.057], [5.352, 8.469, 1.55], [8.531, 10.023, 4.02], [8.789, 5.786, 7.35], [3.782, 5.898, 7.165], [6.806, 2.04, 0.155], [0.957, 3.871, 5.018], [3.307, 4.961, 0.995], [3.536, 8.396, 7.232], [6.491, 5.364, 0.848], [4.535, 1.433, 8.933], [9.944, 8.283, 0.481], [9.33, 3.224, 2.223]], "O": [[8.992, 8.923, 10.068], [6.596, 7.935, 1.759], [5.16, 9.384, 0.554], [7.555, 4.192, 4.678], [8.604, 0.599, 4.942], [5.859, 2.009, 1.193], [7.795, 6.414, 3.578], [6.312, 4.724, 1.984], [6.449, 1.665, 3.911], [7.734, 5.71, 0.278], [6.886, 2.788, 9.474], [10.207, 0.978, 7.093], [0.891, 1.256, 2.563], [7.918, 0.061, 8.455], [5.536, 5.676, 10.308], [3.771, 1.284, 10.101], [3.585, 5.252, 2.245], [1.039, 9.55, 8.189], [10.408, 6.376, 3.928], [5.048, 6.08, 4.366], [8.965, 8.712, 4.19], [1.473, 5.167, 5.491], [10.028, 3.787, 4.884], [5.232, 0.4, 8.477], [1.936, 1.501, 8.222], [8.932, 6.242, 6.044], [6.346, 4.832, 8.099], [4.302, 2.75, 8.458], [2.251, 0.088, 4.862], [3.681, 1.8, 2.932], [4.3, 8.091, 2.321], [2.401, 7.031, 4.074], [3.606, 7.171, 6.663], [0.835, 8.363, 0.27], [4.021, 4.89, 6.253], [7.902, 10.07, 2.794], [1.998, 2.379, 0.785], [3.477, 8.513, 8.691], [1.323, 6.635, 8.663], [7.711, 2.185, 6.616], [4.268, 1.122, 5.588], [6.369, 8.059, 8.791], [10.14, 2.814, 1.206], [2.373, 5.746, 0.321], [3.804, 5.595, 8.452], [0.811, 7.622, 5.872], [8.691, 9.013, 6.767], [9.253, 4.583, 2.451], [10.401, 5.436, 10.334], [10.399, 0.911, 9.594], [8.401, 6.78, 8.288], [8.889, 4.503, 7.71], [1.86, 2.95, 4.691], [7.843, 1.188, 0.599], [5.008, 3.822, 4.393], [3.856, 3.84, 0.306], [3.604, 9.51, 6.543], [8.538, 2.371, 2.936], [9.38, 7.526, 1.537], [1.595, 4.099, 8.984]], "P": [[1.321, 5.44, 9.619], [0.709, 0.631, 8.242], [1.209, 6.549, 4.841]]}}, "run_times": ["melt and quench on the learned potential PET-MAD-S 1.6 (with VASP's single points, to correct its pressure), 6 runs (98 atoms): 5,351 to 5,661 s each on 4 vCPUs (AMD EPYC).", "r²SCAN+rVV10 relaxation in VASP, 6 runs (98 atoms): 253 to 422 s each on 16 vCPUs (AMD EPYC).", "r²SCAN response to a field in VASP, 4 runs (98 atoms): 511 to 897 s each on 16 vCPUs (AMD EPYC, Intel Xeon).", "r²SCAN+rVV10 force constants in VASP, 4 runs (98 atoms): 330 to 657 s each on 16 vCPUs (AMD EPYC, Intel Xeon).", "r²SCAN+rVV10 elastic constants in VASP, 6 runs (98 atoms): 640 to 855 s each on 16 vCPUs (AMD EPYC).", "HSE06 levels in VASP, 4 runs (98 atoms): 86 to 117 s each on 16 vCPUs (AMD EPYC, Intel Xeon).", "r²SCAN optical spectrum in VASP, 4 runs (98 atoms): 209 to 482 s each on 16 vCPUs (AMD EPYC)."]}